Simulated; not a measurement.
{"material": "amorphous Ge₅₀S₂₅Se₂₅", "nominal_atomic_percent": {"Ge": 50.0, "S": 25.0, "Se": 25.0}, "how_its_cells_were_made": "A learned potential (a NEP) cooled 6 melts of about 100 atoms (starting temperature 1200 K) at 0.7 K/ps, under 0.3 GPa, and another, PET-MAD, annealed them. VASP, in r²SCAN+rVV10 without spin, then relaxed each glass's atoms and volume at 0 K. The melts were cooled under a load, which was chosen to bring six trial glasses near their measured densities. So fast a quench leaves more disorder than a real glass has, and the composition may really crystallise or unmix.", "cell": "Number 1 of 6. One cell's values scatter about the glass's.", "atoms_in_the_cell": {"Ge": 50, "S": 25, "Se": 25}, "structure": {"method": "A learned potential's quench, last relaxed in r²SCAN+rVV10 by our DFT code.", "cubic_cell_side_angstrom": 13.649, "positions_angstrom": {"Ge": [[2.37, 4.89, 7.18], [13.59, 2.19, 8.02], [1.67, 3.09, 2.68], [9.85, 2.34, 10.53], [7.96, 12.65, 3.29], [13.02, 6.85, 11.51], [10.68, 6.52, 4.38], [12.51, 3.07, 0.11], [2.5, 3.5, 12.81], [12.68, 4.36, 11.59], [4.12, 8.52, 2.61], [1.37, 0.42, 9.9], [10.99, 0.89, 5.25], [7.35, 2.42, 0.38], [10.34, 7.57, 1.1], [10.89, 8.97, 4.93], [2.91, 10.76, 8.57], [9.36, 8.2, 10.8], [11.2, 8.3, 12.45], [6.09, 9.33, 10.41], [11.22, 12.39, 7.82], [4.03, 9.75, 13.01], [7.99, 6.52, 1.43], [9.35, 3.34, 4.17], [7.16, 5.69, 9.08], [10.98, 12.73, 1.83], [13.06, 3.67, 5.89], [1.64, 1.07, 12.39], [10.78, 9.51, 2.53], [4.55, 12.37, 3.41], [3.16, 8.29, 8.14], [5.56, 2.53, 2.23], [6.29, 2.98, 10.55], [8.71, 1.87, 8.29], [3.06, 6.33, 11.78], [10.89, 3.76, 2.01], [1.95, 10.98, 0.21], [4.38, 12.88, 11.19], [9.53, 1.31, 13.36], [10.8, 9.32, 8.15], [13.41, 11.49, 4.18], [5.67, 3.17, 6.16], [4.22, 12.92, 6.83], [4.24, 5.09, 5.61], [3.3, 1.39, 1.73], [3.18, 5.01, 3.38], [2.11, 6.3, 9.36], [4.15, 1.67, 7.55], [10.35, 11.86, 11.21], [4.75, 7.46, 5.76]], "S": [[4.99, 11.72, 8.61], [12.73, 0.3, 6.78], [3.85, 8.58, 11.07], [1.08, 3.78, 10.89], [9.24, 0.78, 2.21], [11.49, 3.75, 9.77], [8.2, 4.12, 10.73], [12.8, 10.37, 2.17], [6.05, 12.75, 1.86], [2.7, 8.32, 5.92], [9.27, 9.41, 6.34], [5.82, 8.41, 4.05], [1.14, 7.33, 12.75], [9.99, 7.14, 9.0], [5.52, 11.83, 5.34], [0.81, 4.15, 0.78], [3.05, 13.05, 13.46], [2.13, 2.57, 6.69], [3.45, 1.56, 9.69], [5.08, 4.55, 9.57], [11.46, 13.33, 9.95], [5.46, 8.02, 7.81], [11.12, 12.41, 4.26], [5.57, 2.37, 12.56], [3.06, 0.3, 3.77]], "Se": [[5.13, 4.9, 1.98], [2.23, 7.13, 2.79], [8.42, 5.85, 3.87], [8.64, 12.9, 12.44], [6.69, 0.99, 9.24], [13.5, 7.11, 9.18], [9.12, 13.64, 6.82], [8.95, 10.44, 9.82], [2.1, 11.67, 10.66], [8.96, 4.48, 0.41], [0.62, 5.69, 5.74], [6.61, 1.91, 4.38], [11.96, 6.06, 2.3], [10.84, 4.66, 5.9], [12.01, 10.56, 12.35], [9.1, 10.93, 1.63], [5.89, 11.07, 12.28], [7.28, 7.44, 11.63], [2.0, 12.07, 6.77], [7.75, 3.87, 7.11], [5.32, 8.21, 0.66], [13.0, 9.53, 5.73], [13.09, 0.78, 13.4], [13.16, 2.57, 3.69], [2.91, 10.64, 2.73]]}}, "density": {"method": "The volume that VASP's r²SCAN+rVV10 gave after the learned potential's quench.", "known_error": "It was about 4% under the measured density in 32 chalcogenide glasses and films.", "g_per_cm3": 4.18}, "thermal_conductivity": {"method": "Calculated by the harmonic theory of Allen and Feldman, in r²SCAN+rVV10 without spin, by our plane-wave PAW DFT code. That relaxed the cell's atoms again at its volume, to 0.003 eV/Å, and found its force constants by perturbation theory, at 300 eV and Γ. They were interpolated to 4×4×4 wavevectors, with the long-ranged forces of the Born charges. A mode's diffusivity sums its couplings to the others by the heat flux, and we gave that sum's delta function a Gaussian's standard deviation of 0.49 meV, which is four spacings of the lower half of the modes. The modes have Bose–Einstein statistics, and the structure is frozen at every temperature. Anharmonicity, the long free paths of sound waves, any electrons' heat and a film's interfaces are left out.", "known_error": "It usually reads low, and it failed its check on changes. For about 35 chalcogenide glasses and films at room temperature, it gave a median of about 0.75 of the measured value, and 0.6 to 1.15 for eight in ten. Most bulk selenides read about 0.7, as did Ge₂Sb₂Te₅, the best-measured film, while one laboratory's films and two Te-rich glasses mostly read high. It followed the changes among bulk Ge–Ga–Se glasses, but among like tellurides it did worse than assuming none. Other temperatures are unchecked, and many such glasses soften or crystallise below 600 K.", "at_300_k_w_per_m_k": 0.221, "along_x_y_and_z_at_300_k_w_per_m_k": [0.176, 0.245, 0.241], "by_temperature_w_per_m_k": {"100 K": 0.187, "150 K": 0.205, "200 K": 0.214, "250 K": 0.218, "300 K": 0.221, "400 K": 0.223, "500 K": 0.225, "600 K": 0.225}}, "dielectric_response": {"method": "Perturbation theory in r²SCAN+rVV10 by our DFT code, on one shifted k-point, with the ions' part from the harmonic modes at Γ. One soft mode can dominate that part in a cell.", "known_error": "These weren't checked against measurements, and defect levels in a quenched cell's gap can inflate them. In 99 chalcogenide cells the electronic constant was a median 6% above that of a method in VASP, and the static one 9%. In this cell, the program warned that the k-points may be too few for this response.", "electronic_dielectric_constant": 10.2, "static_dielectric_constant": 18.5, "mean_born_charges_e": {"Ge": 2.02, "S": -2.15, "Se": -1.88}}, "run_times": ["r²SCAN+rVV10 relaxation, perturbation theory with a field and Allen–Feldman sums in our DFT code (100 atoms): 1,039 s on 16 vCPUs (AMD EPYC)."]}